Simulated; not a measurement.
{"formula": "BaCoP", "space_group": "P2_1/c", "property": "magnetic ground state among collinear orders", "method": {"name": "r²SCAN", "program": "dft", "known_error": "On insulators without a U in our tests, it told rightly whether a magnet has a net moment or is an antiferromagnet in 124 of 135, missed measured ordered moments by 0.4 μB on average, and gave an order to 9 of 22 that really have none. Its competing phases and elements may have used any of our builds. Put on one zero, their energies agreed within 0.13 meV per atom in nine of ten, but about one magnetic run in fifty ended in another state."}, "notes": ["The moments are spins alone, and a site's is that within a sphere whose radius is about 0.4 of its atom's shortest bond.", "r²SCAN puts the magnetic metals Cr, Fe and Co too low in energy beside many of their compounds, so one that has been made can seem unstable, most of all where that element is among its competing phases.", "r²SCAN's large moments can open a gap in a chalcogenide or pnictide of Fe, Co or Ni that is really a metal, as FeSe is, though a real gap may also be over twice as wide."], "caution": "Some of these results are doubtful; see the notes after them.", "structure": {"cell": {"a": 3.984, "b": 9.628, "c": 7.378, "beta": 92.33}, "sites": [["Ba", "4e", 0.2235, 0.1971, 0.0049], ["Co", "4e", 0.2391, 0.517, 0.8972], ["P", "4e", 0.2677, 0.5454, 0.1943]], "relaxed_in": "r²SCAN", "starting_structure": "a calculated one from the Alexandria database"}, "values": {"magnetic_order": "antiferromagnetic", "kind_of_order_is_decided_in_this_method": true, "net_moment_μB_per_formula_unit": 0.0, "site_moments_μB": {"Co": [1.02, -1.02]}, "list_of_orders": [{"order": "the ground state's order (spins opposed in half of the Co–Co pairs at 2.53 Å, half at 5.64 Å, none at 5.81 Å and none at 6.33 Å)", "energy_meV_per_magnetic_atom": -44}, {"order": "spins opposed in half of the Co–Co pairs at 2.53 Å, half at 5.64 Å, half at 5.81 Å and half at 6.33 Å", "energy_meV_per_magnetic_atom": -42}, {"order": "spins opposed in half of the Co–Co pairs at 2.53 Å, half at 5.64 Å, none at 5.81 Å and all at 6.33 Å", "energy_meV_per_magnetic_atom": -42}, {"order": "parallel spins (0.8 μB on Co)", "energy_meV_per_magnetic_atom": 0}, {"order": "spins opposed in all of the Co–Co pairs at 2.53 Å, none at 5.64 Å, all at 5.81 Å and all at 6.33 Å", "energy_meV_per_magnetic_atom": 5.1}]}, "ground_state": {"method": "r²SCAN", "program": "dft", "energy_above_hull_meV_per_atom": 123}, "notes_on_the_results": {"notes": ["By their coarse meshes of k-points, the list's energies can be several meV off.", "The crystal's relaxation began in space group Pnma with 12 atoms in the primitive cell, and didn't keep that symmetry.", "Another structure of this formula, one from OQMD in space group Cmce, lies 84 meV per atom below the crystal.", "Spins are parallel out to 2.51 Å, and opposed in all of the Co–Co pairs at 2.54 Å. The spins form (100) layers 1.9 to 2.1 Å apart, two up and two down.", "This is the lowest state found from 22 collinear starts. The list's distances and energies, per Co, are from rougher runs with fewer k-points, on one structure close to the final one. With the two compared states relaxed and with the full k-points, this state lies 27 meV per Co below the state without moments. The list leaves out further states, from +4.5 up."]}}